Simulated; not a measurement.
{"formula": "Zr6RhN", "space_group": "P-1", "property": "relaxed structure and formation energy", "method": {"name": "r²SCAN", "program": "dft", "known_error": "On alloys and other crystals with few anions or none in our tests, it missed measured formation enthalpies by 0.05 eV per atom and volumes by 1.5% on average. Its competing phases and elements may have used any of our builds. Put on one zero, their energies agreed within 0.13 meV per atom in nine of ten, but about one magnetic run in fifty ended in another state."}, "notes": ["A learned potential took the relaxation's first steps, and DFT finished it. No distortion of lower symmetry was looked for, except any that an order of spins or orbitals brings, so the crystal may be unstable against one.", "The hull is built from a list of measured and predicted phases of these elements, in the same method. Most of those were relaxed by a learned potential and then loosely by DFT, which in a few left the potential's cell as it was.", "In our tests the cohesive energies of 22 transition metals missed by 0.4 eV per atom on average, and a compound carries its elements' errors in proportion.", "The states at the Fermi level are averaged over about 0.1 eV.", "A label such as Zr1 counts that element's sites, in the structure's order.", "The formation energy is relative to ω-Zr (lower in r²SCAN than its usual form), fcc Rh and N₂ molecules.", "Our list of phases has no other structure of this formula, so none was compared."], "structure": {"cell": {"a": 5.098, "b": 5.726, "c": 5.866, "alpha": 97.5, "beta": 113.49, "gamma": 90.83}, "sites": [["Zr", "2i", 0.1066, 0.6351, 0.2402], ["Zr", "2i", 0.2616, 0.1773, 0.5168], ["Zr", "2i", 0.4359, 0.7095, 0.84], ["Rh", "1a", 0, 0, 0], ["N", "1h", 0.5, 0.5, 0.5]], "relaxed_in": "r²SCAN", "before_relaxation": {"source": "a calculated one from the Alexandria database", "space_group": "P-1", "cell": {"a": 5.119, "b": 5.745, "c": 5.885, "alpha": 97.91, "beta": 113.33, "gamma": 90.69}, "sites": [["Zr", "2i", 0.1038, 0.6313, 0.2427], ["Zr", "2i", 0.265, 0.1751, 0.5175], ["Zr", "2i", 0.4347, 0.7099, 0.8418], ["Rh", "1a", 0, 0, 0], ["N", "1h", 0.5, 0.5, 0.5]]}}, "values": {"formation_energy_eV_per_atom": -0.677, "energy_above_hull_meV_per_atom": 70, "cohesive_energy_eV_per_atom": 6.22, "band_gap_eV": 0.0, "states_at_fermi_level_per_eV_per_atom": 0.68, "unenhanced_sommerfeld_coefficient_mJ_per_K2_per_mol_of_atoms": 1.59, "density_g_per_cm3": 7.1, "volume_Å3_per_atom": 19.41, "magnetic_order": "none", "dimensions_of_bonding": 3, "is_polar": false, "nearest_neighbours_Å": {"Zr–N": 2.2, "Zr–Rh": 2.61}, "neighbours": {"Zr1": "1 N at 2.20 Å, 1 Rh at 2.61 Å and 10 Zr at 2.81 to 3.45 Å", "Zr2": "1 N at 2.23 Å, 1 Rh at 2.82 Å and 11 Zr at 2.92 to 3.45 Å", "Zr3": "1 N at 2.33 Å, 2 Rh at 3.04 and 3.15 Å and 12 Zr at 3.15 to 3.51 Å", "Rh": "8 Zr at 2.61 to 3.15 Å [cube]", "N": "6 Zr (2 at 2.20, 2 at 2.23 and 2 at 2.33 Å) [NZr₆ octahedron]"}, "lowest_mixture_of_other_formulas": [{"formula": "Zr3RhN", "space_group": "Cmcm", "share_of_atoms": 0.625, "formation_energy_eV_per_atom": -1.195, "structure_is_from": "Alexandria"}, {"formula": "Zr", "share_of_atoms": 0.375}], "energy_above_that_mixture_meV_per_atom": 70}, "notes_on_the_results": {"notes": ["No lower state came from starting with parallel spins."]}, "run_times": {"relaxation_and_ground_state": ["The learned potential PET-MAD, first guess at the structure, which DFT may not use (8 atoms): 11 s on 4 vCPUs (AMD EPYC).", "r²SCAN single point, 2 runs (8 atoms): 19 s (210 k-points, light settings) and 20 s (64 k-points, spin-polarised) on 4 vCPUs (AMD EPYC).", "r²SCAN single point, 3 runs (8 atoms): from 11 s (210 k-points, spin-polarised, light settings) to 20 s (640 k-points) on 16 vCPUs (AMD EPYC), summing to 46 s.", "r²SCAN relaxation (8 atoms, 288 k-points, 8 steps): 22 s on 16 vCPUs (AMD EPYC).", "r²SCAN single point with band energies (8 atoms, 336 k-points, bands at 775 k-points): 21 s on 16 vCPUs (Intel Xeon).", "Together these used 27 vCPU-minutes."]}}